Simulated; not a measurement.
{"property": "capture of carriers at a defect's level", "host": "wurtzite AlN", "formula": "AlN", "space_group": "P6_3mc", "defect": "C on a site of N next to Li on a site of Al", "symbol": "C_N–Li_Al", "level": "(+2/+1)", "method": "Every value is calculated by DFT, and not measured, in our plane-wave PAW DFT code. Each is under its method's name: the screened hybrid HSE06; DD-r²SCAN, which is r²SCAN with a share of 1/ε∞ = 0.236 of unscreened exact exchange; the middle-range hybrid HISS; or plain r²SCAN, whose gap is too narrow. The cell has 160 sites, on r²SCAN's lattice, with one mean-value k-point and smooth cutoffs centred on 480 eV (HSE06 and HISS) and 510 eV (DD-r²SCAN and r²SCAN). Each charge's start came from a search of many sites, shapes and spins in r²SCAN and HSE06, on an earlier build. HSE06 relaxed those starts. To find two states that a downhill path joins, one charge's structure is then given the other charge and relaxed. Each method relaxed both states at those spins, and followed each along the line through the minima, with closed shells kept unpolarised. Lower electronic states were searched for at both minima's structures, and not at the other points. The points take a looser SCF tolerance than the default, which moved a test's energy by under 0.2 meV. Where the carrier leaves its orbital on the defect, the difference of the two curves is extended as a straight line. Levels have Kumagai and Oba's correction (Phys. Rev. B 89, 195205), and count from that method's own band edges. The ions beyond the cell are added, as a second vibration that a point charge displaces, to the relaxation energies, Huang–Rhys factors, light, barriers and cross-sections. Cross-sections follow Alkauskas, Yan and Van de Walle (Phys. Rev. B 90, 075202), on each method's anharmonic curves. All take HSE06's electron–phonon coupling with the bands within 26 meV of the edge, uncorrected for the cell's charge, and a point charge's Sommerfeld factor at HSE06's harmonic mean mass. That analysis is by our own code. There is no spin–orbit coupling, dispersion term, vibrational entropy or narrowing of the gap by vibrations.", "lab_check": {"result": "This kind missed most of the marks that were set before it was compared with measurements. Only its levels passed. The figures are HSE06's, mostly for Si, Ge and GaN, and no gate oxide or silicon nitride was checked.", "levels": "Passed in HSE06 and DD-r²SCAN, and missed in the other two. 55 of 57 were found, and missed by 0.13 eV on average (10% of the gap), and by up to 0.67. DD-r²SCAN's missed by 0.13, HISS's by 0.18 and r²SCAN's by 0.28. Differences within a host missed by 0.14 eV, which is 90% of their mean size, though those over 0.2 eV had the right sign in 93% of pairs. The only three in oxides (Ga₂O₃ and ZnO) were all about 0.4 eV too shallow (34 to 71% of their depth). HSE06's gaps of GaN and AlN are 8% too narrow, and the other hybrids' 5 to 16% too wide. Oxides' gaps may be further off.", "relaxation_energies": "Missed. 20 were too large by 0.17 eV on average (53% of the measured mean), as an offset and not a factor, and the other hybrids' were larger still. In GaN about 0.07 eV of that comes from how the measured ones are defined. Changes within a host were good to 28%, and those over 0.1 eV had the right sign in 96% of pairs. Ten phonon energies were 37% too low, largely as they leave out the ions beyond the cell.", "light": "Missed. All 16 energies were too low, by 0.45 eV on average (17%; DD-r²SCAN's missed by 12% and HISS's by 11%) and by up to 1.3 in ZnO, though changes over 0.2 eV within a host all had the right sign. Ten widths in GaN were within 11% on average, but their order was unreliable.", "cross_sections": "Missed badly. 30 of 44 got a value. The 16 that release under three times their relaxation energy were off by a median factor of 10, and by up to 10⁵. The other 14 were off by a median factor of about 6,000, and by up to 10¹⁰ or more, nearly all too low, as were all 7 at attractive centres.", "barriers": "Missed. The cross-sections' own had a value for only 11, which missed by 0.02 eV on average, or as much as their size. Of the 16 classical barriers on the curves, 8 were under 0.1 eV, and the rest were 0.12 to 2.3 eV. So a high barrier or a small cross-section here doesn't show that the real capture is slow."}, "known_error": "A random sample, of 69 levels of 25 defects, was repeated in HSE06 in a cell about twice as large, at one k-point. In gaps over 2 eV the levels moved by 0.3% of the gap on average, the relaxation energies by 1.5% of their mean and the barriers by 5% of theirs. In narrower gaps those were 1.3%, 7% and 27%, the last mostly in a few cases. Cross-sections typically moved under twofold, but at worst by over 10⁵ (in Ge). By the later, fuller set of those repeats, about one in nine distances between the minima, and one in seven Huang–Rhys factors, moved by 10% or more. Searching 26 crossings in all coordinates changed their barriers by about 20% of their mean, and lowered 5 by over 0.1 eV. In a small cell, VASP's HSE06 repeated 172 sums of the two relaxation energies to 0.3% of their mean in the wider gaps, and to 0.5% in the narrower. In one more it ended in another electronic state, and was 55% higher. A barrier that rests on an extended curve is rough. Searching 61 defects again, with three times the random moves, found a lower state at 7 of their 183 stable charges (4%).", "definitions": "Q is the mass-weighted distance along the straight line from the higher charge's minimum (x = 0) to the lower's (x = 1). A charge's relaxation energy is its energy at the other's structure above its own minimum. Its phonon energy is from the cell's curvature along Q about that minimum, and its Huang–Rhys factor counts the phonons in its relaxation. A barrier on the curves is the least classical energy at which the two states meet, with the carrier at its band's edge. Tunnelling or a crossing off the line can make a real activation energy far lower, and a repulsive centre's field adds to it. Marcus's is (released − λ)²/4λ, for the mean relaxation energy λ, where the two are within twofold. A capture is inverted if it releases more than the final charge's relaxation energy. Light's energies are vertical ones, between the level and that band's edge. They're given where they lie in the gap and both charges keep the carrier on the defect, and don't show that it glows. A width is at half height, for a Gaussian. It takes one vibration along the line for all those in the cell, and so is narrower than they would give wherever soft and stiff ones both take part. A cross-section is for direct capture by many phonons alone, into one final structure, and is the coefficient over √(3kT/m), with the density-of-states mass. It leaves out capture through excited or hydrogen-like states, other vibrations, Auger capture and light, so a real one can be far larger. The carrier is taken to be in its band, though many oxides trap holes by themselves. A host's atom between the sites, with an empty site beside it, has sometimes just swung aside by about 1 Å, with its bonds whole. A small v is a vacancy.", "notes_with_values_in_HSE06_unless_they_name_another_method": ["Some of these results are doubtful; see the notes after them."], "band_gap_eV": {"HSE06": 5.59, "DD-r²SCAN": 6.65, "HISS": 6.62, "r²SCAN": 4.91}, "level_above_valence_band_eV": {"HSE06": 1.44, "DD-r²SCAN": 2.05, "HISS": 2.0, "r²SCAN": 0.96}, "distance_between_the_minima_u½Å": {"HSE06": 2.42, "DD-r²SCAN": 2.45, "HISS": 2.53, "r²SCAN": 2.28}, "longest_move_of_an_atom_Å": {"HSE06": 0.33, "DD-r²SCAN": 0.35, "HISS": 0.36, "r²SCAN": 0.29}, "part_of_each_relaxation_energy_from_ions_beyond_the_cell_eV": 0.2, "states": [{"charge": 2, "net_spin_μB": 1, "structure_in_HSE06": "One C lies 0.98 Å from a 4-fold site of Al, with 1 N at 1.20 Å and 1 Li at 1.86 Å. One Li lies 0.91 Å from a 4-fold site of Al, with 1 C at 1.86 Å, 2 N at 1.90 to 1.91 Å and 2 Al at 2.51 to 2.63 Å. A 4-fold site of N is empty, 2.13 Å from the C and 1.81 Å from the Li. Those two atoms are 1.87 Å apart.", "relaxation_energy_eV": {"HSE06": 1.07, "DD-r²SCAN": 1.13, "HISS": 1.21, "r²SCAN": 0.97}, "phonon_energy_meV": {"HSE06": 33, "DD-r²SCAN": 34, "HISS": 34, "r²SCAN": 34}, "Huang_Rhys_factor": {"HSE06": 28.0, "DD-r²SCAN": 30.0, "HISS": 32.0, "r²SCAN": 25.0}}, {"charge": 1, "net_spin_μB": 0, "structure_in_HSE06": "One C lies 0.90 Å from a 4-fold site of N, with 1 N at 1.20 Å and 1 Li at 1.83 Å. One Li lies 0.80 Å from a 4-fold site of Al, with 1 C at 1.83 Å, 2 N at 1.92 to 1.93 Å and 2 Al at 2.56 to 2.57 Å. A 4-fold site of N is empty, 2.28 Å from the C and 1.76 Å from the Li. Those two atoms are 1.83 Å apart.", "relaxation_energy_eV": {"HSE06": 1.13, "DD-r²SCAN": 1.18, "HISS": 1.26, "r²SCAN": 1.03}, "phonon_energy_meV": {"HSE06": 40, "DD-r²SCAN": 41, "HISS": 41, "r²SCAN": 40}, "Huang_Rhys_factor": {"HSE06": 25.0, "DD-r²SCAN": 26.0, "HISS": 28.0, "r²SCAN": 23.0}}], "electron_capture": {"reaction": "C_N–Li_Al(+2) + e⁻ → C_N–Li_Al(+1)", "centre": "attractive", "energy_released_eV": {"HSE06": 4.15, "DD-r²SCAN": 4.6, "HISS": 4.62, "r²SCAN": 3.95}, "barrier_rests_on_an_extended_curve_in": "HSE06, DD-r²SCAN, HISS and r²SCAN", "barrier_on_the_curves_eV": {"HSE06": "over 2.5", "DD-r²SCAN": "over 2.5", "HISS": "over 2.5"}, "Marcus's_barrier_eV": {"HSE06": 2.11, "DD-r²SCAN": "over 2.5", "HISS": 2.31, "r²SCAN": 2.16}, "emitted_light_eV": {"HSE06": 3.02, "DD-r²SCAN": 3.42, "HISS": 3.35, "r²SCAN": 2.92}, "its_width_at_0_K_eV": {"HSE06": 0.54, "DD-r²SCAN": 0.55, "HISS": 0.57, "r²SCAN": 0.53}, "absorbed_light_that_frees_the_carrier_eV": {"HSE06": 5.22, "DD-r²SCAN": 5.73, "HISS": 5.82}, "doubts_on_the_cross_section": "In HSE06 the capture releases over three times its relaxation energy, where one vibration gives far too little, and other routes usually take over. An attractive centre often captures much faster through its hydrogen-like states.", "direct_multiphonon_cross_section_at_300_K_cm²": {"HSE06": "under 1e-24", "DD-r²SCAN": "under 1e-24", "HISS": "under 1e-24", "r²SCAN": "under 1e-24"}, "in_HSE06": {"coupling_eV_per_u½Å": 0.086, "coupling_taken_at": "C_N–Li_Al(+1)", "Sommerfeld_factor_at_300_K": 22.0}}, "hole_capture": {"reaction": "C_N–Li_Al(+1) + h⁺ → C_N–Li_Al(+2)", "centre": "repulsive", "energy_released_eV": {"HSE06": 1.44, "DD-r²SCAN": 2.05, "HISS": 2.0, "r²SCAN": 0.96}, "barrier_rests_on_an_extended_curve_in": "HSE06", "barrier_on_the_curves_eV": {"HSE06": 0.04, "r²SCAN": 0.0}, "Marcus's_barrier_eV": {"HSE06": 0.03, "DD-r²SCAN": 0.17, "HISS": 0.12, "r²SCAN": 0.0}, "emitted_light_eV": {"HSE06": 0.38, "DD-r²SCAN": 0.91, "HISS": 0.8}, "its_width_at_0_K_eV": {"DD-r²SCAN": 0.56, "HISS": 0.57}, "absorbed_light_that_frees_the_carrier_eV": {"HSE06": 2.58, "DD-r²SCAN": 3.23, "HISS": 3.27, "r²SCAN": 1.99}, "doubts_on_the_cross_section": "With the coupling at C_N–Li_Al(+1) instead, HSE06 gives 1.4e-19 cm².", "direct_multiphonon_cross_section_at_300_K_cm²": {"HSE06": 2.1e-18, "DD-r²SCAN": 5e-20, "HISS": 1.8e-19, "r²SCAN": 4.5e-18}, "its_range_among_the_hybrids_in_decades": 1.6, "in_HSE06": {"coupling_eV_per_u½Å": 0.017, "coupling_taken_at": "C_N–Li_Al(+2)", "Sommerfeld_factor_at_300_K": 0.0011, "coefficient_at_300_K_cm³_per_s": 1.9e-11, "cross_section_cm²": {"150 K": 2.2e-19, "450 K": 5.9e-18}, "its_activation_energy_near_300_K_eV": 0.07}}, "agreement_between_methods": {"the_level_lies": {"in the gap's lower half": "HSE06, DD-r²SCAN, HISS and r²SCAN"}, "the_lower_barrier_on_the_curves_is": {"the hole's": "HSE06, DD-r²SCAN, HISS and r²SCAN"}, "the_electron's_capture_is": {"inverted": "HSE06, DD-r²SCAN, HISS and r²SCAN"}, "the_hole's_capture_is": {"inverted": "HSE06, DD-r²SCAN and HISS", "not inverted": "r²SCAN"}, "range_of_λ_among_the_hybrids_as_percent_of_its_mean": 11}, "atoms_in_HSE06": {"orbital_that_takes_the_carrier": "By Löwdin's projections at x = 0.5 and one k-point, which can make like atoms differ, it has 21% on Al2 (mostly p), 19% on Al1 (mostly p), 14% on Al3 (mostly p) and 6% on C1 (mostly p), and 3% on the half of the atoms that is furthest from the defect.", "bonds_and_near_distances_that_change_most_Å_from_+2_to_+1": ["Al4–Li1 2.508 → 2.575", "Al2–Li1 2.625 → 2.559", "Al3–N4 1.833 → 1.890", "Al1–N5 1.859 → 1.908", "Al3–N6 1.831 → 1.879", "Al3–N7 1.826 → 1.872"], "columns": "atom | place at x = 0, in Å from the defect's middle | move to x = 1, in Å | moments at x = 0 and 1, in μB | Bader charges likewise", "nearest_atoms": ["C1 | 1.14 0.28 -0.23 | 0.14 -0.03 0.02 | 0.06 0.00 | 0.79 0.80", "Li1 | -0.15 -0.79 0.59 | 0.06 0.07 -0.07 | 0.06 0.00 | 0.85 0.84", "N1 | 2.28 0.58 -0.43 | 0.10 0.04 -0.03 | 0.01 0.00 | -1.98 -1.99", "N2 | 0.56 -0.37 2.29 | 0.00 0.00 0.01 | 0.01 0.00 | -2.38 -2.38", "N3 | 0.55 -2.28 -0.39 | 0.00 -0.02 0.00 | 0.01 0.00 | -2.36 -2.37", "Al1 | -0.99 2.44 0.29 | -0.02 -0.16 -0.07 | 0.18 0.00 | 2.19 1.98", "Al2 | -2.74 -0.45 0.28 | 0.13 0.09 -0.07 | 0.20 0.00 | 2.07 1.81", "Al3 | -0.98 0.51 -2.58 | -0.02 0.01 0.33 | 0.11 0.00 | 2.37 2.08", "Al4 | -0.97 -3.14 0.22 | -0.01 0.02 0.00 | 0.01 0.00 | 2.48 2.48", "N4 | 0.57 -0.40 -2.89 | -0.03 0.02 0.04 | 0.01 0.00 | -2.47 -2.47", "N5 | 0.57 3.21 -0.36 | -0.01 -0.02 0.00 | 0.01 0.00 | -2.48 -2.48"]}, "curves_in_HSE06": {"columns": "x | Q in u½Å | the cell's energy in eV above its own minimum, of C_N–Li_Al(+2) | of C_N–Li_Al(+1). Brackets mark a point that the curve leaves out, as one charge's electrons are changing their state there or before it, and a dash one that wasn't obtained.", "points": ["-2.05 | -4.96 | 2.599 | (6.055)", "-1.46 | -3.52 | 1.378 | 4.253", "-0.92 | -2.22 | 0.578 | 2.854", "-0.42 | -1.01 | 0.126 | 1.723", "0.00 | 0.00 | 0.000 | 0.934", "0.25 | 0.60 | 0.050 | 0.553", "0.50 | 1.21 | 0.206 | 0.258", "0.75 | 1.81 | 0.476 | 0.068", "1.00 | 2.42 | 0.869 | 0.000", "1.36 | 3.30 | (1.633) | 0.161", "1.70 | 4.10 | (2.346) | 0.622", "2.02 | 4.88 | – | 1.424", "2.35 | 5.67 | – | 2.629"]}, "host_crystal": {"primitive_cell_Å": ["3.1071 0.0000 0.0000", "-1.5536 2.6908 0.0000", "0.0000 0.0000 4.9789"], "supercell_matrix": [[-4, 0, 0], [1, -2, 2], [2, 5, 0]], "nearest_image_Å": 12.4, "means_over_directions_in_r²SCAN": {"optical_permittivity": 4.24, "static_permittivity": 8.23, "mean_longitudinal_optical_phonon_meV": 113}, "masses_of_one_band_and_valley_in_HSE06": {"electron": {"density_of_states": 0.3, "harmonic_mean": 0.3}, "hole": {"density_of_states": 1.6, "harmonic_mean": 0.64}}}, "notes_on_the_results": {"notes_with_values_in_HSE06_unless_they_name_another_method": ["This C_N–Li_Al(+2) lies 0.83 eV above the lowest that was found at that charge, and so is metastable. The level between the two charges' lowest states is at 2.27 eV from the valence band's edge.", "The search for starts, in HSE06 or r²SCAN, met a state a little under its own lowest C_N–Li_Al(+2), at this charge or another, in which the host had rearranged further or another defect had formed. That state wasn't taken as a start.", "C_N–Li_Al(+1) is never the lowest charge (a negative U), by at least 0.48 eV: +2 and -1 are equal at 1.79 eV from the valence band's edge."]}, "run_times": ["HSE06 relaxation and search for lower electronic states in our DFT code, 4 runs (160 atoms): 22 to 27 s each on one H100.", "HSE06 in our DFT code: both charges' relaxations, the points of both curves, and the searches for lower electronic states (160 atoms): 141 s on one H100.", "HSE06 relaxation of the perfect supercell, and band edges in the primitive cell, in our DFT code (160 atoms): 16 s on one H200.", "HSE06 electron–phonon couplings with the band edges in our DFT code (160 atoms): 81 s on one H100.", "DD-r²SCAN in our DFT code: both charges' relaxations, the points of both curves, and the searches for lower electronic states (160 atoms): 150 s on one H100.", "DD-r²SCAN relaxation of the perfect supercell, and band edges in the primitive cell, in our DFT code (160 atoms): 17 s on one H200.", "HISS in our DFT code: both charges' relaxations, the points of both curves, and the searches for lower electronic states (160 atoms): 161 s on one H100.", "HISS relaxation of the perfect supercell, and band edges in the primitive cell, in our DFT code (160 atoms): 34 s on one H200.", "r²SCAN in our DFT code: both charges' relaxations, the points of both curves, and the searches for lower electronic states (160 atoms): 399 s on 32 vCPUs (Intel Xeon 6975P-C).", "r²SCAN relaxation of the perfect supercell, and band edges in the primitive cell, in our DFT code (160 atoms): 12 s on one H200."]}